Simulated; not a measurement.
{"formula": "TiN", "space_group": "Fm-3m", "property": "the optical frequencies, with the atoms that move in each", "method": {"name": "lattice dynamics at Γ, starting from the crystal as relaxed in PBEsol", "program": "our DFT code", "run_in": "PBEsol", "as_run": ["Our DFT code calculated the vibrations at Γ by perturbation theory in PBEsol, for the relaxed crystal."], "in_general": "The harmonic frequencies at the zone centre of the primitive cell are calculated in the ground state's own method and magnetic order, for a metal or an insulator. They leave out the longitudinal shift, anharmonicity and the rest of the zone, so they can't show that a crystal is stable. Against 15 or more crystals' measurements, r²SCAN's and HSE06's highest frequency was typically 2 or 3% off, more if soft. Our DFT code gives the force constants, or VASP the forces on displaced atoms, from which our own scripts take them. The scripts impose the crystal's symmetry and the acoustic sum rule, and find the modes."}, "notes": ["Our DFT code calculated the vibrations at Γ by perturbation theory in PBEsol, for the relaxed crystal."], "structure": {"cell": {"a": 4.204}, "sites": [["Ti", "4a", 0, 0, 0], ["N", "4b", 0.5, 0.5, 0.5]], "relaxed_in": "PBEsol", "starting_structure": "a measured one from the Crystallography Open Database"}, "values": {"lowest_optical_vibration_at_Γ_in_cm⁻¹": 536, "highest_vibration_at_Γ_without_the_longitudinal_shift_in_cm⁻¹": 536}, "notes_on_the_results": {"notes": ["Optical vibrations at Γ in cm⁻¹: 536 (×3). Its kinetic energy is 77% N and 23% Ti.", "Each element's frequency in cm⁻¹, if one of its atoms moved in every primitive cell, all in step, with the other atoms held, as a root mean square over sites and directions: Ti 255 and N 471. That leaves out the forces between an atom and its own copies, the nearest 3.0 Å away, so an atom that moved alone could be far faster. The root mean square of all the frequencies at Γ, with the three acoustic ones as zero, is 379 cm⁻¹."]}, "run_times": {"this_calculation": ["Our DFT code, PBEsol DFPT Γ-point phonons with their ground state (2 atoms, 22×22×22 k-mesh): 20 s on 4 vCPUs (Intel Xeon)."]}}